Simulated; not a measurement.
{"formula": "Sr4Se3", "space_group": "R-3m", "property": "Bader charges", "method": {"name": "r²SCAN+rVV10, with Bader's analysis of the density", "program": "our DFT code", "known_error": "In our tests on over 100 crystals, our DFT code's and VASP's mean charges of an element differed by 0.01 e in the median, and by about 0.3 e at most, in perchlorates, where our DFT code's match a calculation with all the electrons."}, "notes": ["Sites are numbered by element in the order of the structure's list, and are given only where an element's atoms differ by 0.05 e or more.", "A Bader charge is not an oxidation state: in a salt it's usually smaller, and in an alloy it also counts how the atoms share the space.", "Our own script averages the atoms' charges, and gives any maximum of the density on a bond between two like atoms of a non-metal or metalloid to those atoms.", "Electrons between the atoms, as in an electride, count as an atom's unless the density has a maximum there."], "values": {"mean_charges_e": {"Sr": 1.34, "Se": -1.54}, "charges_of_unlike_sites_e": {"Sr1": 1.19, "Sr2": 1.5}, "mean_basin_volumes_Å3": {"Sr": 24.1, "Se": 41.8}, "electrons_outside_the_atoms_per_formula_unit": 0.76}, "structure": {"cell": {"a": 4.385, "c": 43.295}, "sites": [["Sr", "6c", 0, 0, 0.1259], ["Sr", "6c", 0, 0, 0.375], ["Se", "3a", 0, 0, 0], ["Se", "6c", 0, 0, 0.2495]], "relaxed_in": "r²SCAN+rVV10", "starting_structure": "a calculated one from the Alexandria database"}, "ground_state": {"method": "r²SCAN+rVV10", "program": "our DFT code", "energy_above_hull_meV_per_atom": 45, "magnetic_order": "none"}, "notes_on_the_results": {"notes": ["The density has maxima away from the nuclei, whose 0.76 electrons per formula unit belong to no atom.", "The basins leave out 8% of the cell, where the density is under 0.001 electrons per bohr³ or belongs to no atom."]}, "run_times": {"this_property": ["Our DFT code, r²SCAN+rVV10 single point with Bader charges (7 atoms, 432 k-points): 25 s on 4 vCPUs (Intel Xeon)."]}}